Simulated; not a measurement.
{"property": "adsorption energy", "adsorbate": "HCOOH", "adsorbate_name": "formic acid", "adsorbate_formula": "CH2O2", "surface": "bare amorphous InGaZnO₄", "definition": "The energy of the slab with one adsorbate, less those of the relaxed clean slab and the free adsorbate, so that a negative one means binding. It has no zero-point, thermal or spin–orbit term.", "method": "Plane-wave PAW DFT, with a dipole correction and Gaussian smearing of 0.01 eV, extrapolated to none. r²SCAN+rVV10 relaxed the slabs at a cutoff of 570 eV with the Γ point. rev-vdW-DF2, RPBE-D3, HSE06-D3 and ωB97M-V are self-consistent single points on those structures, at 510 eV (570 for ωB97M-V). D3 is the dftd3 library's, with zero damping for RPBE and Becke–Johnson damping for HSE06. The free adsorbate is in a box, at Γ. The DFT code's cutoffs are the middle of a smooth edge, and its single points have its search for lower electronic states. The slab's runs have no spin, and that with the adsorbate was tested for a magnetic state.", "slab": "The slab was cut from a glass that the learned potential PET-MAD-S 1.6 quenched from the melt, and that r²SCAN+rVV10 relaxed to zero stress. Its lower part is held, and carries three split water molecules. That potential placed the water, and annealed the slab, and r²SCAN+rVV10 then chose among several forms. Its cell has 51 O, 12 Zn, 12 In, 12 Ga and 6 H, and one adsorbate on one side, which is 0.86 per nm².", "search": "The learned potential PET-MAD with D3 proposed poses from 80 starts and 48 further moves, and a second search proposed other sites for a product. DFT took a few steps in 13 trials, and went on to relax 8. The search was for the whole molecule, and didn't look for its reactions, whose products may lie much lower. Starts were put in contact, so a barrier may lie between the gas and a structure here.", "known_errors": "Against 25 measured energies of small molecules on bare MgO, TiO₂ and ZnO, r²SCAN+rVV10 passed our check. It missed them by 0.12 eV on average (20% of their mean), always binding too strongly, and changes between like cases by 0.08 eV (23%). The other methods' errors in the energies were 9% in rev-vdW-DF2, 17% in RPBE-D3, 24% in HSE06-D3 and 19% in ωB97M-V. None of those faces was a glass, so this case counts as unchecked. In 76 adsorptions of molecules on silicon and, less often, its oxide and nitride, mostly weak ones, the mean differences from our values corrected to CCSD(T) were 8% (0.05 eV) for r²SCAN+rVV10, 10% for rev-vdW-DF2, 12% for ωB97M-V, 15% for RPBE-D3 and 17% for HSE06-D3. In 70 random cases, two searches that were at least as thorough as this one differed by over 0.05 eV in five (by up to 1.2 eV, or about 50%), and in a sixth only one of them found a minimum with the molecule whole. So a lower structure is missed in a few per cent or more. In 25 cases, 1.3 to 2 times the area moved the energy by 0.02 eV on average (1%), and 0.19 at most. In 27 cases on nine crystalline faces, a slab half as thick again moved it by 0.01 eV on average (1%) and 0.08 at most, but on rutile TiO₂(110) the thickness moved it by up to 0.3 eV (12%). ", "notes": ["This is one patch of 1.2 nm² of one glass, whose sites differ from each other and from other patches'."], "adsorption_energy_eV": {"r²SCAN+rVV10": -1.5, "rev-vdW-DF2": -1.29, "RPBE-D3": -1.19, "HSE06-D3": -1.42, "ωB97M-V": -1.43}, "agreement": "The 5 functionals agree on the sign. They span 0.31 eV, or 21% of r²SCAN+rVV10's value.", "lower_product_from_another_start": {"about": "So in r²SCAN+rVV10 the whole adsorbate is at best metastable. The barrier to this wasn't calculated and may be high, and other products may lie lower.", "binding": "It is split into CHO2 (bonded to the surface's In and Zn) and H (bonded to the surface's O). Within the adsorbate 1 O–H bond opened.", "energy_from_the_same_zero_eV": {"r²SCAN+rVV10": -2.38, "rev-vdW-DF2": -1.98, "RPBE-D3": -1.83, "HSE06-D3": -2.23, "ωB97M-V": -2.43}}, "log10_of_the_desorption_rate_per_s": {"about": "Only an estimate, which takes the binding energy for the barrier. Its prefactor of 1e16 per second is assumed, and could be off by two or three powers of ten. Each 0.1 eV of error in the energy is about another, and r²SCAN+rVV10 mostly binds too strongly, so the true rate is probably higher, and may lie outside the range. A reaction may come first.", "150 °C": {"r²SCAN+rVV10": -2, "range_over_the_functionals": [-2, 2]}, "300 °C": {"r²SCAN+rVV10": 3, "range_over_the_functionals": [3, 6]}}, "in_r²SCAN+rVV10": {"geometry": {"about": "A bond here is a distance within 0.4 Å of the sum of two covalent radii, or 0.3 Å with H.", "binding": "1 of its O is bonded to 1 Zn of the surface. It donates 1 hydrogen bond.", "bonds_to_the_surface": {"adsorbate O (which had bonds to 1 C) to surface Zn (which had bonds to 3 O)": {"ang": [2.01], "bond_index_ICOBI": [0.18]}}, "hydrogen_bonds_ang": [{"adsorbate O–H···O": 1.61}], "height_of_its_lowest_O_over_the_outermost_O_ang": 0.2, "its_most_changed_bonds_free_and_adsorbed_ang": {"C–O": [[1.343, 1.284], [1.197, 1.239]], "O–H": [[0.97, 1.029]], "C–H": [[1.098, 1.094]]}, "largest_move_in_the_slab_but_for_H_ang": {"Zn": 0.21}, "shortest_distance_to_its_periodic_images_ang": 8.4}, "parts_of_the_energy_eV": {"straining_the_slab": 0.23, "straining_the_adsorbate": 0.22, "joining_the_two_in_those_shapes": -1.95}, "rVV10's_term_within_the_whole_eV": -0.19, "bader_charges_e": {"net_on_the_adsorbate's_atoms": 0.02, "at_its_closest_bonds_before_and_after": {"adsorbate O (which had bonds to 1 C)": [-1.21, -1.25], "surface Zn (which had bonds to 3 O)": [1.28, 1.32]}}, "dipole_of_the_free_adsorbate_debye": 1.55, "shift_of_the_vacuum_level_on_adsorption_eV": -0.49, "vibrations": {"about": "Harmonic and unscaled. The slab is fixed but for atoms bonded to the adsorbate (unless 6.5 or more times as heavy as their partner), so some modes are partly the slab's. The zero-point change is with all of it fixed. The adsorbed list has only modes with over 12% of their kinetic energy on the adsorbate. Modes against the surface are rough, and those under 100 cm⁻¹ aren't listed.", "free_per_cm": [3706, 3030, 1809, 1400, 1300, 1117, 1044, 693, 631], "adsorbed_per_cm": [3085, 2606, 1653, 1473, 1400, 1298, 1096, 1007, 723, 355, 265, 233, 148, 138, 104], "change_of_zero_point_energy_on_adsorption_eV": 0.04}, "other_relaxed_structures": [{"binding": "1 of its O is bonded to 1 In of the surface. It donates 1 hydrogen bond.", "closest_bonds": ["adsorbate O (which had bonds to 1 C) to surface In (which had bonds to 4 O), 2.38 Å"], "energy_from_the_same_zero_eV": -1.38}, {"binding": "Its O is near enough to the surface's Ga for a long or partial bond. It donates 1 hydrogen bond.", "closest_bonds": ["adsorbate O (which had bonds to 1 C) to surface Ga (which had bonds to 4 O), 2.29 Å"], "energy_from_the_same_zero_eV": -1.24}], "structure": {"about": "In Å, from the slab's nearest atom, with z along the outward normal.", "cell_ang": [[10.829, 0.0, 0.0], [0.318, 10.751, 0.0], [0.0, 0.0, 28.0]], "adsorbate": ["O 0.19 -0.18 2.61", "C 0.20 -1.44 2.86", "O 0.18 -2.35 2.02", "H 0.23 0.01 1.60", "H 0.22 -1.68 3.93"], "nearest_atoms_of_the_slab": ["O 0.00 0.00 0.00", "Zn -0.31 -1.93 0.11", "O 1.93 1.88 1.82", "Ga -1.11 1.43 -0.46", "O 1.03 -3.15 -0.69", "O 2.78 -0.49 -0.41", "O -0.52 2.99 0.34", "O -2.18 -2.10 -0.30", "Zn 1.95 -4.65 0.34", "Ga 1.38 3.09 0.65", "In 3.43 1.13 0.71", "O -2.31 -4.87 1.48", "In 1.29 0.04 -1.83", "O 0.75 -5.87 0.99", "Ga -2.65 -3.84 0.02", "Zn 3.03 -2.33 -0.50", "O -2.83 0.91 -0.57"]}}, "orbital_levels_from_the_vacuum_eV": {"about": "A thin slab's edges differ from a thick crystal's, and may be those of either face. An empty level within 1.2 eV of the vacuum is left out.", "r²SCAN+rVV10": {"clean_slab_over_the_whole_zone": {"highest_filled": -7.22, "lowest_empty": -5.28}, "free_adsorbate": {"highest_filled": -7.23}, "with_the_adsorbate_on_the_mesh": {"highest_filled": -6.82, "lowest_empty": -4.78, "shares_of_those_on_the_adsorbate": [0.0, 0.01]}}, "HSE06": {"clean_slab_over_the_whole_zone": {"highest_filled": -8.01, "lowest_empty": -4.99}, "free_adsorbate": {"highest_filled": -8.21}, "with_the_adsorbate_on_the_mesh": {"highest_filled": -7.64, "lowest_empty": -4.48, "shares_of_those_on_the_adsorbate": [0.0, 0.01]}}}, "runs_below": "They are those on the slab with its adsorbate, and any that ran out of memory. The references' had like inputs, and are left out with their warnings. The first steps were stopped after six on purpose, which the DFT code can call a failure.", "run_times": ["search for poses with the learned potential PET-MAD-S 1.6.0 and D3 (98 atoms): 1,034 s on 16 vCPUs (AMD EPYC).", "r²SCAN+rVV10 first steps from several poses in the DFT code, 4 runs (98 atoms): 187 to 449 s each on 8 vCPUs (AMD EPYC, Intel Xeon).", "r²SCAN+rVV10 relaxation, 6 runs (98 atoms): 72 to 600 s each on 8 vCPUs (AMD EPYC, Intel Xeon).", "relaxations with a learned potential, and not DFT (98 atoms): 31 s on one shared H100.", "r²SCAN+rVV10 forces at displaced structures, for vibrations, in the DFT code (98 atoms): 788 s on 8 vCPUs (AMD EPYC).", "r²SCAN+rVV10 single point, 4 runs (98 atoms): 97 to 230 s each on 8 vCPUs (AMD EPYC, Intel Xeon).", "rev-vdW-DF2 and RPBE single points, 2 runs (98 atoms): 34 to 133 s each on 8 vCPUs (AMD EPYC, Intel Xeon).", "HSE06 single point, 2 runs (98 atoms): 226 to 342 s each on 8 vCPUs (AMD EPYC, Intel Xeon).", "ωB97M-V single point, 2 runs (98 atoms): 1,335 to 1,558 s each on 8 vCPUs (Intel Xeon)."]}